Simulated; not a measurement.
{"formula": "Sr3PaTi2O9", "space_group": "P-3m1", "property": "magnetic ground state among collinear orders", "method": {"name": "r²SCAN", "program": "dft", "known_error": "On oxides and halides that come out as metals without a U in our tests, it told rightly whether a magnet has a net moment or is an antiferromagnet in 25 of 44, and gave moments to 32 of 38 that have no magnetic order. Its competing phases and elements may have used any of our builds. Put on one zero, their energies agreed within 0.13 meV per atom in nine of ten, but about one magnetic run in fifty ended in another state."}, "notes": ["The moments are spins alone, and a site's is that within a sphere whose radius is about 0.4 of its atom's shortest bond.", "The values with spin–orbit coupling rest on a further run, with no atom moved and the spins started along c. All the others leave it out.", "The polarisation is averaged over about 0.1 eV.", "Few compounds of Pa have been made, so a missing competing phase is likelier than usual.", "Without a U, r²SCAN can turn an insulating oxide or halide with moments into a metal.", "r²SCAN can give a metal moments that are too large, or that the real one lacks, and can choose the wrong order."], "caution": "Some of these results are doubtful; see the notes after them.", "values": {"magnetic_order": "ferromagnetic", "kind_of_order_is_decided_in_this_method": false, "net_moment_μB_per_formula_unit": 1.0, "magnetisation_T": 0.057, "site_moments_μB": {"Pa": 0.05, "Ti": 0.33}, "spin_polarisation_at_fermi_level_percent": 100, "whole_band_gap_of_the_insulating_spin_eV": 3.64, "with_spin_orbit": {"sizes_of_spin_moments_μB": {"Ti": 0.33}, "net_spin_moment_μB_per_formula_unit": 0.99}, "without_it_on_the_same_k_points": {"sizes_of_spin_moments_μB": {"Ti": 0.33}, "net_spin_moment_μB_per_formula_unit": 1.0}, "list_of_orders": [{"order": "parallel spins", "energy_meV_per_magnetic_atom": 0}, {"order": "spins opposed in none of the Ti–Ti pairs at 3.96 Å and all at 5.99 Å", "energy_meV_per_magnetic_atom": 5.1}, {"order": "spins opposed in 1/3 of the Ti–Ti pairs at 3.96 Å and 1/3 at 5.99 Å (0.2 μB on Ti)", "energy_meV_per_magnetic_atom": 26}, {"order": "spins opposed in 1/3 of the Ti–Ti pairs at 3.96 Å and 2/3 at 5.99 Å (0.2 μB on Ti)", "energy_meV_per_magnetic_atom": 27}]}, "structure": {"cell": {"a": 5.715, "c": 7.2}, "sites": [["Sr", "1a", 0, 0, 0], ["Sr", "2d", "1/3", "2/3", 0.2934], ["Pa", "1b", 0, 0, 0.5], ["Ti", "2d", "1/3", "2/3", 0.8474], ["O", "3e", 0.5, 0, 0], ["O", "6i", 0.1712, 0.8288, 0.6836]], "relaxed_in": "r²SCAN", "starting_structure": "a calculated one from the Alexandria database"}, "ground_state": {"method": "r²SCAN", "program": "dft", "energy_above_hull_meV_per_atom": 56}, "notes_on_the_results": {"notes": ["By their coarse meshes of k-points, the list's energies can be several meV off.", "The magnetic order is undecided, since the lowest states are too close to rank with confidence. One of them has opposed spins and no net moment, and the values are for another. The pairs that O bridges at over 140° are Ti–O–Ti at 3.96 Å (180°).", "No state is clearly lower than this one, of those found from ten collinear starts. The list's distances and energies, per Ti, are from rougher runs with fewer k-points, on the structure relaxed from parallel spins. With the full k-points, and relaxed only where that promised a gain, the best other state lies 0.2 meV per Ti lower. That is so slight that parallel spins are shown by convention. The list leaves out further states, from +33 up.", "The Ti ions lie on a symmetry axis and, by a rough count from the net moment, may have their d level partly filled, and no run started from a Jahn–Teller distortion that alternates from ion to ion. So r²SCAN could have missed a gap that needs such a distortion, or an order of the orbitals or charges.", "The ground state's Fermi level lies about 0.4 eV above a gap of about 3.0 eV, with 1 electron between them for every 15 atoms. It is a half-metal, with its gap in the minority spin."]}}